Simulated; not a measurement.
{"material": "amorphous SiO₂/largely crystalline HfO₂ with an oxide layer of 50% Sn and 50% W, at 10.9×10¹⁴ cations/cm²", "family": "thinner and thicker dipole layers between amorphous silica and largely crystalline hafnia", "design": {"dopant": "W", "codopant": "Sn", "share": 50, "cations": 12}, "added_cations_1e14_per_cm2": {"Sn": 5.44, "W": 5.44}, "method": "Learned potentials made this structure. NEP89 quenched the two films, and PET-MAD relaxed them, and then, with every mass set to 25 u, melted the middle of the stack at 5000 K, held it at 3200 K for 4.5 ps, cooled it to 1400 K in 9 ps and then to 100 K, and relaxed it. r²SCAN at 500 eV (PAW, Γ point, dipole correction) then relaxed it for up to 12 steps, towards 0.12 eV/Å. Atoms tagged 0 stayed where the potentials put them, and those tagged 2 moved as one body. The undoped stacks' and crystalline oxides' values were calculated beforehand in the DFT code, with the same PAW files. A threshold shift is the vacuum step of a blank, which is the same stack with a layer of HfO₂, less this stack's. The blank's layer has as many cations as this one. What HSE06 adds to the blank is taken from a blank with eight. No cell was tested for whether bonds still join the silica to the hafnia.", "check_against_measurements": "At this dose the method failed its check. With La, Al and Y, mean shifts from the blank were 0.37 V off, where predicting no shift gives 0.29, though the three came out in the measured order. From the stack with no layer, which wasn't the check's zero, they were 0.20 V off. The measured values were interpolated or scaled from other doses, and the other elements and quantities are unchecked at this one. No measured shift was compared for Sn. No measured shift was compared for W.", "limits": "There is no silicon channel, gate metal or fixed charge, and the layer was put at the interface by hand. The potentials have no explicit long-range electrostatics. PET-MAD's energies favour large dipoles more than r²SCAN's do, so it probably exaggerates differences between layers. The slab's free faces can set its gap. The melt's height is fixed by an assumed volume for each oxide, which the added thickness mostly repeats.", "note": "This is one small glass. Its step scatters from glass to glass by 0.6 to 1.2 V, depending on the layer, so only the mean of many is a prediction. A state's shares are as the DFT code divides it among the atoms, and another division would give other shares.", "zero_of_the_shifts": "The blank only adds HfO₂ to HfO₂, which should shift nothing, yet its vacuum step lies 0.41 ± 0.05 V from that of the stack with no layer, for an unknown cause. So the zero of these shifts is unsure by about that much, and those from the blank were mostly more negative than the measured ones.", "threshold_shift_of_all_cells_V": {"mean": -0.424, "standard_error": 0.084, "cells": 115, "mean_from_the_stack_with_no_layer": -0.031}, "r2SCAN": {"vacuum_step_hafnia_less_silica_eV": -1.211, "slab_gap_eV": 2.802, "highest_filled_state_shares": {"Si": 0.0, "O": 0.95, "Hf": 0.05, "Sn": 0.0, "W": 0.0}, "lowest_empty_state_shares": {"Si": 0.01, "O": 0.39, "Hf": 0.0, "Sn": 0.03, "W": 0.56}, "threshold_shift_V": -0.542, "largest_force_left_eV_per_angstrom": 0.098, "dopants": {"Sn": {"effective_coordination_number": 5.37, "oxygen_bond_angstrom": 2.054, "share_of_its_oxygens_on_Si": 0.27, "share_of_its_oxygens_on_Hf": 0.5}, "W": {"effective_coordination_number": 4.88, "oxygen_bond_angstrom": 1.855, "share_of_its_oxygens_on_Si": 0.29, "share_of_its_oxygens_on_Hf": 0.25}}, "Si_O_Si_bridges": 41, "oxygens_on_one_Si": 14, "O_O_bonds": 0}, "structure_from_the_learned_potentials": {"cell_angstrom": [10.5, 10.5, 32.0], "elements": "Si O O O O O O O O O Si O Si O O Si Si Si O O O O Si O O O O O Si O O Si O O O Si Si O O O O O O O O Si O Si O O Si Si Si O Si Si Si Si O O Si O O Si O O O Si O O Si O O O Hf Hf Hf O O Hf Hf O O O O Hf O O O Hf O O Hf O O O Hf O O Hf Hf Hf O Hf O O O O Hf O Hf O O O Hf Hf O O O O Hf O Hf O Hf O O O O Hf O O O O O O O Hf O O O O Hf Hf O O O O O O O Sn W O O O O Sn O W O O O O O W O Sn Sn O O W Sn O O O W O Sn O O O O O W O", "tags": "101111111000101100001001001001001111110001001000101111111000110011000111211211111111222211121212121221211221222221112122212122121222112111211222111111111111111111111111111111111111111111", "positions_angstrom": [[8.934, 3.552, 13.34], [1.604, 3.578, 8.732], [8.861, 1.732, 9.72], [5.549, 3.659, 15.028], [1.283, 4.085, 15.776], [8.519, 9.644, 9.844], [1.454, 2.929, 11.261], [7.746, 1.055, 11.995], [4.877, 0.731, 10.619], [5.848, 6.997, 9.094], [1.526, 3.075, 7.198], [8.261, 9.441, 5.467], [8.026, 2.279, 10.981], [1.726, 1.472, 7.133], [9.079, 8.466, 12.091], [0.298, 5.163, 15.09], [8.939, 3.014, 6.114], [4.393, 4.19, 7.141], [9.164, 0.213, 7.59], [5.529, 4.785, 6.082], [2.674, 1.334, 9.424], [5.599, 0.946, 6.296], [9.341, 0.075, 5.973], [8.463, 7.772, 14.621], [7.541, 5.536, 7.652], [2.897, 3.779, 6.535], [5.135, 2.131, 12.717], [0.413, 10.182, 5.711], [8.28, 0.438, 8.911], [2.964, 4.574, 12.999], [4.138, 5.215, 8.373], [7.196, 8.347, 6.1], [2.918, 7.365, 8.975], [8.749, 2.186, 14.263], [2.801, 9.482, 10.28], [8.49, 9.006, 13.525], [1.84, 8.576, 9.311], [6.869, 7.958, 17.05], [1.435, 9.415, 7.951], [3.192, 10.084, 6.063], [8.231, 4.339, 5.41], [9.435, 10.138, 14.259], [5.116, 2.912, 7.836], [6.744, 0.899, 8.626], [8.466, 7.043, 9.825], [7.1, 5.345, 6.092], [7.702, 2.66, 7.137], [7.386, 6.855, 8.596], [4.076, 6.119, 10.957], [7.171, 6.848, 5.412], [2.396, 2.826, 9.98], [4.267, 6.475, 9.371], [10.038, 1.117, 14.455], [8.961, 3.352, 11.752], [3.736, 0.143, 9.64], [6.279, 4.879, 14.315], [9.275, 8.344, 10.452], [1.708, 10.411, 6.695], [7.702, 8.119, 7.629], [9.097, 1.572, 5.322], [5.121, 2.286, 11.085], [10.401, 4.2, 13.719], [4.488, 10.1, 8.292], [6.295, 1.896, 7.434], [0.387, 8.236, 10.04], [1.047, 6.362, 14.298], [5.653, 8.899, 6.117], [4.717, 10.113, 6.683], [10.487, 3.394, 6.624], [6.556, 2.904, 10.601], [3.924, 5.787, 12.545], [7.711, 4.499, 13.672], [4.676, 6.015, 26.678], [0.232, 1.499, 15.92], [5.056, 2.355, 21.302], [6.115, 9.518, 25.151], [10.285, 2.468, 21.271], [3.489, 2.348, 22.667], [9.056, 7.879, 20.695], [7.724, 0.762, 22.601], [5.258, 6.034, 21.181], [3.545, 9.669, 22.82], [6.293, 2.348, 22.947], [3.779, 0.662, 20.733], [2.235, 6.017, 26.627], [0.865, 2.517, 25.146], [9.927, 9.517, 26.678], [5.0, 0.768, 24.86], [3.011, 5.62, 20.727], [7.477, 0.992, 19.239], [9.237, 4.06, 20.728], [10.249, 7.767, 24.863], [7.902, 4.136, 19.123], [5.001, 7.766, 24.865], [9.437, 5.521, 15.851], [10.251, 4.268, 24.862], [10.255, 9.476, 21.087], [2.235, 2.518, 26.619], [0.268, 9.433, 18.969], [8.781, 4.266, 26.255], [6.118, 2.517, 25.156], [7.975, 4.504, 22.478], [9.927, 6.016, 26.678], [7.908, 7.715, 22.583], [4.607, 4.308, 21.975], [5.0, 4.266, 24.864], [2.276, 0.765, 24.664], [1.436, 6.998, 16.548], [0.866, 6.018, 25.152], [2.235, 9.521, 26.625], [3.528, 4.265, 26.252], [7.486, 2.52, 26.634], [7.528, 4.262, 24.671], [1.734, 8.644, 20.796], [2.535, 4.233, 22.475], [2.338, 7.866, 22.541], [7.528, 0.772, 24.671], [1.013, 2.509, 22.96], [7.527, 7.767, 24.67], [4.676, 9.516, 26.675], [3.529, 0.765, 26.25], [6.652, 2.847, 20.099], [6.115, 6.016, 25.154], [7.724, 9.591, 18.932], [3.53, 7.765, 26.253], [7.485, 9.52, 26.625], [6.356, 9.541, 23.064], [2.278, 4.268, 24.665], [0.972, 9.549, 22.982], [8.78, 7.766, 26.254], [9.929, 2.516, 26.675], [10.249, 0.766, 24.86], [7.121, 5.301, 20.716], [1.569, 6.012, 22.986], [4.676, 2.514, 26.678], [1.15, 0.753, 20.818], [2.571, 2.114, 14.883], [5.023, 9.432, 21.445], [7.486, 6.018, 26.627], [8.896, 9.511, 22.697], [6.406, 6.054, 22.999], [2.278, 7.766, 24.669], [0.865, 9.517, 25.15], [8.781, 0.766, 26.254], [2.211, 0.932, 17.696], [1.505, 3.421, 18.145], [9.057, 0.78, 20.858], [6.15, 1.218, 15.427], [2.384, 8.64, 18.021], [1.46, 3.717, 20.775], [5.916, 1.302, 17.937], [7.487, 7.67, 19.257], [2.6, 4.429, 19.301], [0.574, 1.463, 13.292], [6.514, 7.939, 21.049], [3.813, 2.834, 16.92], [3.197, 5.68, 18.139], [6.522, 0.958, 13.531], [1.953, 9.111, 14.775], [0.583, 7.833, 17.991], [3.968, 7.522, 16.061], [8.152, 6.055, 18.155], [9.518, 7.981, 17.055], [3.919, 3.233, 10.527], [6.698, 5.925, 15.489], [2.461, 7.504, 14.958], [4.218, 7.529, 21.993], [1.776, 3.034, 13.187], [2.462, 10.169, 19.404], [3.941, 3.34, 19.587], [6.541, 3.799, 17.465], [5.554, 2.552, 16.642], [4.127, 7.538, 18.068], [6.954, 9.534, 13.532], [9.018, 6.062, 22.863], [0.532, 6.481, 19.049], [1.832, 2.307, 16.555], [3.367, 7.11, 13.358], [2.329, 0.744, 22.573], [5.565, 6.631, 19.101], [6.352, 0.539, 21.016], [8.746, 2.391, 18.603], [5.416, 5.544, 13.138], [8.865, 2.543, 22.735], [8.06, 6.934, 16.234], [4.354, 9.08, 19.428]]}, "structure_after_r2SCAN": {"cell_angstrom": [10.5, 10.5, 32.0], "elements": "Si O O O O O O O O O Si O Si O O Si Si Si O O O O Si O O O O O Si O O Si O O O Si Si O O O O O O O O Si O Si O O Si Si Si O Si Si Si Si O O Si O O Si O O O Si O O Si O O O Hf Hf Hf O O Hf Hf O O O O Hf O O O Hf O O Hf O O O Hf O O Hf Hf Hf O Hf O O O O Hf O Hf O O O Hf Hf O O O O Hf O Hf O Hf O O O O Hf O O O O O O O Hf O O O O Hf Hf O O O O O O O Sn W O O O O Sn O W O O O O O W O Sn Sn O O W Sn O O O W O Sn O O O O O W O", "tags": "101111111000101100001001001001001111110001001000101111111000110011000111211211111111222211121212121221211221222221112122212122121222112111211222111111111111111111111111111111111111111111", "positions_angstrom": [[9.039, 3.799, 13.135], [1.604, 3.578, 8.732], [8.896, 1.734, 9.68], [5.776, 3.822, 14.803], [1.443, 4.238, 15.271], [8.508, 9.643, 9.826], [1.566, 3.172, 11.283], [7.86, 1.204, 12.017], [4.895, 0.748, 10.581], [5.848, 6.997, 9.094], [1.526, 3.075, 7.198], [8.261, 9.441, 5.467], [8.08, 2.359, 10.912], [1.726, 1.472, 7.133], [9.177, 8.587, 12.044], [0.396, 5.421, 14.8], [8.939, 3.014, 6.114], [4.393, 4.19, 7.141], [9.164, 0.213, 7.59], [5.529, 4.785, 6.082], [2.641, 1.344, 9.49], [5.599, 0.946, 6.296], [9.341, 0.075, 5.973], [8.64, 7.979, 14.502], [7.541, 5.536, 7.652], [2.897, 3.779, 6.535], [5.144, 2.172, 12.643], [0.413, 10.182, 5.711], [8.28, 0.438, 8.911], [3.174, 4.752, 13.028], [4.138, 5.215, 8.373], [7.196, 8.347, 6.1], [2.926, 7.382, 8.914], [8.9, 2.514, 14.169], [2.809, 9.473, 10.27], [8.591, 9.225, 13.429], [1.851, 8.575, 9.293], [6.989, 8.238, 16.817], [1.435, 9.415, 7.951], [3.192, 10.084, 6.063], [8.231, 4.339, 5.41], [9.483, 10.413, 14.151], [5.116, 2.912, 7.836], [6.744, 0.899, 8.626], [8.464, 7.052, 9.829], [7.1, 5.345, 6.092], [7.702, 2.66, 7.137], [7.386, 6.855, 8.596], [4.094, 6.177, 10.89], [7.171, 6.848, 5.412], [2.426, 2.877, 9.983], [4.271, 6.503, 9.319], [10.12, 1.387, 14.36], [9.014, 3.493, 11.566], [3.727, 0.155, 9.641], [6.444, 5.109, 14.144], [9.299, 8.359, 10.416], [1.708, 10.411, 6.695], [7.702, 8.119, 7.629], [9.097, 1.572, 5.322], [5.148, 2.309, 11.015], [10.454, 4.566, 13.405], [4.488, 10.1, 8.292], [6.295, 1.896, 7.434], [0.399, 8.221, 10.0], [1.172, 6.657, 14.1], [5.653, 8.899, 6.117], [4.717, 10.113, 6.683], [10.487, 3.394, 6.624], [6.588, 2.919, 10.537], [4.04, 5.976, 12.482], [7.835, 4.782, 13.425], [4.706, 6.419, 26.431], [0.337, 1.727, 15.835], [5.118, 2.753, 21.052], [6.145, 9.922, 24.905], [10.318, 2.866, 20.959], [3.525, 2.741, 22.403], [9.125, 8.25, 20.46], [7.794, 1.147, 22.375], [5.314, 6.414, 20.932], [3.604, 10.073, 22.587], [6.341, 2.739, 22.699], [3.872, 1.036, 20.506], [2.264, 6.421, 26.38], [0.894, 2.922, 24.899], [9.957, 9.921, 26.431], [5.03, 1.172, 24.613], [3.091, 5.991, 20.443], [7.591, 1.353, 19.05], [9.334, 4.532, 20.55], [10.279, 8.172, 24.617], [8.012, 4.498, 18.952], [5.031, 8.17, 24.618], [9.625, 5.754, 15.718], [10.28, 4.672, 24.615], [10.315, 9.854, 20.86], [2.264, 2.922, 26.373], [0.349, 9.769, 18.757], [8.81, 4.67, 26.008], [6.148, 2.921, 24.91], [8.039, 4.9, 22.266], [9.957, 6.421, 26.431], [7.956, 8.105, 22.359], [4.651, 4.69, 21.73], [5.03, 4.67, 24.617], [2.306, 1.169, 24.418], [1.536, 7.398, 16.321], [0.895, 6.422, 24.905], [2.264, 9.925, 26.378], [3.558, 4.669, 26.006], [7.515, 2.924, 26.387], [7.558, 4.667, 24.424], [1.832, 9.021, 20.566], [2.56, 4.619, 22.205], [2.419, 8.26, 22.321], [7.558, 1.177, 24.424], [1.05, 2.929, 22.676], [7.557, 8.171, 24.423], [4.705, 9.92, 26.429], [3.558, 1.17, 26.003], [6.749, 3.21, 19.878], [6.144, 6.42, 24.907], [7.828, 9.964, 18.678], [3.559, 8.17, 26.007], [7.515, 9.925, 26.378], [6.409, 9.928, 22.823], [2.308, 4.673, 24.419], [1.03, 9.941, 22.734], [8.809, 8.171, 26.007], [9.958, 2.92, 26.428], [10.279, 1.171, 24.613], [7.162, 5.65, 20.502], [1.636, 6.406, 22.722], [4.706, 2.919, 26.432], [1.232, 1.127, 20.565], [2.745, 2.183, 14.782], [5.099, 9.817, 21.224], [7.515, 6.422, 26.38], [8.956, 9.885, 22.476], [6.447, 6.459, 22.749], [2.307, 8.171, 24.423], [0.895, 9.921, 24.903], [8.81, 1.171, 26.008], [2.376, 1.232, 17.573], [1.604, 3.814, 17.785], [9.14, 1.114, 20.653], [6.286, 1.389, 15.367], [2.484, 9.009, 17.818], [1.518, 4.104, 20.456], [5.97, 1.618, 17.822], [7.576, 8.054, 19.025], [2.676, 4.824, 19.019], [0.677, 1.729, 13.226], [6.581, 8.324, 20.802], [3.945, 3.167, 16.714], [3.327, 6.067, 17.871], [6.552, 1.07, 13.472], [2.066, 9.433, 14.422], [0.698, 8.169, 17.796], [4.071, 7.942, 15.821], [8.252, 6.383, 18.002], [9.606, 8.277, 16.918], [3.979, 3.263, 10.434], [6.858, 6.112, 15.358], [2.562, 7.844, 14.723], [4.278, 7.916, 21.749], [1.886, 3.302, 13.216], [2.563, 10.496, 19.234], [4.01, 3.727, 19.327], [6.71, 4.064, 17.262], [5.686, 2.826, 16.475], [4.238, 7.93, 17.816], [7.027, 9.661, 13.453], [9.066, 6.467, 22.66], [0.708, 6.793, 18.831], [1.976, 2.53, 16.388], [3.488, 7.362, 13.176], [2.374, 1.141, 22.334], [5.662, 7.011, 18.858], [6.446, 0.907, 20.782], [8.964, 2.759, 18.569], [5.551, 5.836, 13.042], [8.913, 2.924, 22.453], [8.192, 7.157, 16.088], [4.459, 9.449, 19.201]]}, "run_times": ["melt and quench of 2 cells with the learned potential PET-MAD, 64 runs (186 atoms): 2,515 to 9,291 s each on 4 vCPUs (AMD EPYC, Intel Xeon).", "r²SCAN relaxation, 127 runs (186 atoms): 167 to 864 s each on 16 vCPUs (AMD EPYC, Intel Xeon).", "HSE06 single point, 4 runs (186 atoms): 613 to 890 s each on 16 vCPUs (AMD EPYC)."]}